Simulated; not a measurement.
{"formula": "Ti3ON3", "space_group": "I-43m", "property": "orbital make-up of the electronic states", "method": {"name": "r²SCAN, with Löwdin's projections of the states", "program": "our DFT code", "known_error": "In our tests on 61 crystals, our DFT code and VASP agreed within 0.05 eV on a centre and 1 point on a share nine times in ten, but another choice of orbitals often changes a share by 10 to 60% of itself, and typically moves a centre by 0.1 eV, or by 0.3 for an early metal's d and 0.7 for a metal's p."}, "notes": ["Our DFT code projects the states on free atoms' orbitals, made orthogonal by Löwdin's method, and our own script averages over energy, so counts and shares are approximate.", "A shell's centre is the mean energy of the middle 80% of its filled states, over all its element's atoms, and its marks are the means around their 10% and 90% points. Its count includes its share of the bonds, so a formally empty shell has one too.", "What a shell has below the lowest energy that is counted, as in the 2s bands of N, O and F, is left out, so its count can be short.", "Energies are from the Fermi level, and states are counted down to −12 eV. A shell may have gaps between its marks, so its centre is a mean and needn't be a level. Weight in a distant band can pull a mark far out, and the centre too.", "Densities of states are of both spins, and are converged to about 5%, except beside narrow peaks and in dips. Those at the Fermi level are averaged over about 0.1 eV, so beside a steep edge they take in its tail.", "The rest of the states lies in shells that aren't named, such as most elements' outer s, or in no orbital, as between the atoms. Most metals' empty p shells aren't projected on, so their neighbours' counts and shares take in part of that weight."], "values": {"filled_shells": {"Ti 3d": {"electrons_per_atom": 2.2, "centre_eV": -4.7, "lower_mark_eV": -6.5, "upper_mark_eV": -1.3}, "O 2p": {"electrons_per_atom": 4.8, "centre_eV": -5.4, "lower_mark_eV": -6.5, "upper_mark_eV": -3.2}, "N 2p": {"electrons_per_atom": 4.1, "centre_eV": -4.58, "lower_mark_eV": -6.5, "upper_mark_eV": -2.7}}, "states_at_the_fermi_level_per_eV_per_atom": 0.2, "mean_states_per_eV_per_atom_in_ranges_from_the_fermi_level": {"−1.5 to 0 eV": 0.095, "−0.3 to 0 eV": 0.18, "0 to 0.3 eV": 0.26, "0 to 1.5 eV": 0.59}, "shares_at_the_fermi_level_percent": {"Ti 3d": 80, "N 2p": 14, "O 2p": 4, "the rest": 2}, "states_at_the_fermi_level_per_eV_per_atom_of_its_element": {"Ti 3d": 0.38, "O 2p": 0.059, "N 2p": 0.066}}, "structure": {"cell": {"a": 8.417}, "sites": [["Ti", "24g", 0.1215, 0.1215, 0.3714], ["O", "8c", 0.1445, 0.1445, 0.1445], ["N", "24g", 0.1233, 0.1233, 0.6137]], "relaxed_in": "r²SCAN", "starting_structure": "a calculated one from the Alexandria database"}, "ground_state": {"method": "r²SCAN", "program": "our DFT code", "energy_above_hull_meV_per_atom": 58, "magnetic_order": "none"}, "notes_on_the_results": {"notes": ["Within 1.5 eV of the Fermi level the density of states, per eV and atom and averaged over about 0.1 eV, is highest (0.85) at the upper end of that range. Unaveraged, it is under 0.002, as in a gap or a very light band, from about −1.72 to −1.32 eV.", "The remaining notes are on the crystal's structure and ground state.", "The ground state's Fermi level lies about 1.4 eV above a gap of about 0.4 eV, with 4 electrons between them for every 28 atoms."]}, "run_times": {"this_property": ["Our DFT code, r²SCAN single point with density of states (28 atoms, 6×6×6 k-mesh, 11×11×11 k-mesh for the density of states): 41 s on 16 vCPUs (AMD EPYC)."]}}